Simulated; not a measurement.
{"formula": "Ba7Pd4Pt", "space_group": "Cm", "property": "electric field gradients and quadrupole couplings", "method": {"name": "r²SCAN", "program": "our DFT code", "known_error": "These runs use's own PAW data, which differ from the ground state's."}, "notes": ["The gradients are for atoms at rest. Vzz is the tensor's principal value of largest size. A coupling is the size of eQVzz/h, for the isotope's tabulated quadrupole moment Q (Stone, IAEA, INDC(NDS)-0833, 2021). A site's number counts its element's sites in the structure's order.", "Spin–orbit coupling is left out, which can move the gradients at and beside Pt. In our tests it moved some heavy elements' by next to nothing, and Bi's in Bi₂Se₃ by over half.", "We haven't compared a gradient at Pt with measurement, so the known error doesn't cover it."], "structure": {"cell": {"a": 14.998, "b": 4.477, "c": 13.602, "beta": 105.64}, "sites": [["Ba", "2a", 0, 0, 0], ["Ba", "2a", 0.0754, 0, 0.567], ["Ba", "2a", 0.2963, 0, 0.4222], ["Ba", "2a", 0.3821, 0, 0.7312], ["Ba", "2a", 0.539, 0, 0.2817], ["Ba", "2a", 0.6937, 0, 0.834], ["Ba", "2a", 0.7733, 0, 0.1416], ["Pd", "2a", 0.0379, 0, 0.7831], ["Pd", "2a", 0.343, 0, 0.9691], ["Pd", "2a", 0.7309, 0, 0.5934], ["Pd", "2a", 0.9214, 0, 0.3572], ["Pt", "2a", 0.153, 0, 0.2085]], "relaxed_in": "r²SCAN", "starting_structure": "a calculated one from the Alexandria database"}, "values": {"sites": {"Ba1": {"Vzz_1e21_V_per_m2": -3.59, "asymmetry": 0.46, "isotope": "137Ba", "quadrupole_coupling_size_MHz": 20.5, "highest_NQR_line_MHz": 10.6}, "Ba2": {"Vzz_1e21_V_per_m2": -3.36, "asymmetry": 0.38, "isotope": "137Ba", "quadrupole_coupling_size_MHz": 19.1, "highest_NQR_line_MHz": 9.81}, "Ba3": {"Vzz_1e21_V_per_m2": 5.6, "asymmetry": 0.09, "isotope": "137Ba", "quadrupole_coupling_size_MHz": 31.9, "highest_NQR_line_MHz": 16.0}, "Ba4": {"Vzz_1e21_V_per_m2": 6.88, "asymmetry": 0.01, "isotope": "137Ba", "quadrupole_coupling_size_MHz": 39.3, "highest_NQR_line_MHz": 19.6}, "Ba5": {"Vzz_1e21_V_per_m2": 9.67, "asymmetry": 0.04, "isotope": "137Ba", "quadrupole_coupling_size_MHz": 55.2, "highest_NQR_line_MHz": 27.6}, "Ba6": {"Vzz_1e21_V_per_m2": 6.74, "asymmetry": 0.02, "isotope": "137Ba", "quadrupole_coupling_size_MHz": 38.5, "highest_NQR_line_MHz": 19.2}, "Ba7": {"Vzz_1e21_V_per_m2": 6.93, "asymmetry": 0.07, "isotope": "137Ba", "quadrupole_coupling_size_MHz": 39.5, "highest_NQR_line_MHz": 19.8}, "Pd1": {"Vzz_1e21_V_per_m2": 4.12, "asymmetry": 0.39, "isotope": "105Pd", "quadrupole_coupling_size_MHz": 65.7, "highest_NQR_line_MHz": 19.2}, "Pd2": {"Vzz_1e21_V_per_m2": -3.4, "asymmetry": 0.66, "isotope": "105Pd", "quadrupole_coupling_size_MHz": 54.2, "highest_NQR_line_MHz": 15.2}, "Pd3": {"Vzz_1e21_V_per_m2": -3.87, "asymmetry": 0.58, "isotope": "105Pd", "quadrupole_coupling_size_MHz": 61.8, "highest_NQR_line_MHz": 17.5}, "Pd4": {"Vzz_1e21_V_per_m2": 2.77, "asymmetry": 0.28, "isotope": "105Pd", "quadrupole_coupling_size_MHz": 44.2, "highest_NQR_line_MHz": 13.1}, "Pt": {"Vzz_1e21_V_per_m2": 6.29, "asymmetry": 0.42, "Vzz_axis": "at 33° to its shortest bond (to Ba)"}}}, "ground_state": {"method": "r²SCAN", "program": "our DFT code", "energy_above_hull_meV_per_atom": 44, "magnetic_order": "none"}, "notes_on_the_results": {"notes": ["By Löwdin's projections in our DFT code, Pt's d orbitals hold 9.22 electrons, and dxy + dx²−y² − (dxz + dyz)/2 − dz² is +0.02, with z along the axis of Vzz. These counts move charge from anions to cations, so they compare only between sites with like neighbours, and to about 0.03 electron. A positive imbalance makes Vzz more positive, but uneven p orbitals, which aren't counted, often outweigh it.", "The gradient at Pd1, Pd2, Pd3, Pd4 and Pt is what is left of large parts that cancel. In our repeats of gradients over 0.3 × 10²¹ V/m² that passed our other checks, our DFT code's and VASP's sizes differed by over a quarter at 3 of 36 sites of Pd.", "At Ba1, Ba2, Ba3, Ba4, Ba5, Ba6, Ba7, Pd1, Pd2, Pd3 and Pd4, a coarser mesh of k-points may change the gradient by up to a quarter, or by 0.04 × 10²¹ V/m² where it is small."]}, "run_times": {"this_property": ["Our DFT code, r²SCAN single point with electric field gradients (12 atoms, 540 k-points): 1.7 min on 16 vCPUs (Intel Xeon).", "Our DFT code, r²SCAN single point with electric field gradients on a coarser k-mesh as a check (12 atoms, 225 k-points): 2.7 min on 4 vCPUs (Intel Xeon).", "Our DFT code, r²SCAN single point (12 atoms, 225 k-points): 48 s on 16 vCPUs (AMD EPYC).", "Together these used 50 vCPU-minutes."]}}